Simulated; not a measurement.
{"material": "amorphous SiO₂/largely crystalline HfO₂ with an oxide layer of In, at 10.9×10¹⁴ cations/cm²", "family": "thinner and thicker dipole layers between amorphous silica and largely crystalline hafnia", "design": {"dopant": "In", "codopant": null, "share": 50, "cations": 12}, "added_cations_1e14_per_cm2": {"In": 10.88}, "method": "Learned potentials made this structure. NEP89 quenched the two films, and PET-MAD relaxed them, and then, with every mass set to 25 u, melted the middle of the stack at 5000 K, held it at 3200 K for 4.5 ps, cooled it to 1400 K in 9 ps and then to 100 K, and relaxed it. r²SCAN at 500 eV (PAW, Γ point, dipole correction) then relaxed it for up to 12 steps, towards 0.12 eV/Å. Atoms tagged 0 stayed where the potentials put them, and those tagged 2 moved as one body. The undoped stacks' and crystalline oxides' values were calculated beforehand in the DFT code, with the same PAW files. A threshold shift is the vacuum step of a blank, which is the same stack with a layer of HfO₂, less this stack's. The blank's layer has as many cations as this one. What HSE06 adds to the blank is taken from a blank with eight. No cell was tested for whether bonds still join the silica to the hafnia.", "check_against_measurements": "At this dose the method failed its check. With La, Al and Y, mean shifts from the blank were 0.37 V off, where predicting no shift gives 0.29, though the three came out in the measured order. From the stack with no layer, which wasn't the check's zero, they were 0.20 V off. The measured values were interpolated or scaled from other doses, and the other elements and quantities are unchecked at this one. No measured shift was compared for In.", "limits": "There is no silicon channel, gate metal or fixed charge, and the layer was put at the interface by hand. The potentials have no explicit long-range electrostatics. PET-MAD's energies favour large dipoles more than r²SCAN's do, so it probably exaggerates differences between layers. The slab's free faces can set its gap. The melt's height is fixed by an assumed volume for each oxide, which the added thickness mostly repeats.", "note": "This is one small glass. Its step scatters from glass to glass by 0.6 to 1.2 V, depending on the layer, so only the mean of many is a prediction. A state's shares are as the DFT code divides it among the atoms, and another division would give other shares.", "zero_of_the_shifts": "The blank only adds HfO₂ to HfO₂, which should shift nothing, yet its vacuum step lies 0.41 ± 0.05 V from that of the stack with no layer, for an unknown cause. So the zero of these shifts is unsure by about that much, and those from the blank were mostly more negative than the measured ones. This layer's mean shift is negative from the blank and positive from the stack with no layer, so the calculation doesn't show which way it moves a threshold.", "threshold_shift_of_all_cells_V": {"mean": -0.212, "standard_error": 0.07, "cells": 126, "mean_from_the_stack_with_no_layer": 0.197}, "r2SCAN": {"vacuum_step_hafnia_less_silica_eV": -1.693, "slab_gap_eV": 2.634, "highest_filled_state_shares": {"O": 0.95, "Si": 0.0, "Hf": 0.03, "In": 0.02}, "lowest_empty_state_shares": {"O": 0.55, "Si": 0.03, "Hf": 0.02, "In": 0.4}, "threshold_shift_V": -0.238, "largest_force_left_eV_per_angstrom": 0.117, "dopants": {"In": {"effective_coordination_number": 4.8, "oxygen_bond_angstrom": 2.147, "share_of_its_oxygens_on_Si": 0.41, "share_of_its_oxygens_on_Hf": 0.59}}, "Si_O_Si_bridges": 41, "oxygens_on_one_Si": 15, "O_O_bonds": 0}, "structure_from_the_learned_potentials": {"cell_angstrom": [10.5, 10.5, 30.0], "elements": "O O O Si O Si O Si O O O Si Si O Si O Si O O Si O O O Si Si O O O Si Si O Si O Si O Si O Si O Si O O Si O Si O O O O Si O O O O O O O O O O Si O Si O Si O O O O O Si O O O O O Hf O Hf Hf Hf Hf O O O O Hf O O Hf O O Hf O O Hf O O Hf O O O Hf O O O O Hf O Hf Hf O O O Hf O Hf O Hf O Hf O O Hf O O O O O O O O O O Hf Hf O Hf O Hf O O Hf O O O O In In In O O O O O O O O In In O O In O O In In In In O O O In In", "tags": "000101100101110000010110110111000110101010011011010010101100001101010001111121112211212122222212221121112121221222111212111222212112112122122112111111111111111111111111111111", "positions_angstrom": [[5.747, 2.725, 7.504], [1.735, 3.892, 5.536], [0.318, 4.396, 7.682], [6.373, 2.937, 8.99], [6.294, 5.914, 7.365], [4.769, 2.907, 11.683], [1.856, 4.266, 9.811], [0.259, 4.372, 6.055], [9.318, 0.576, 5.274], [6.697, 5.079, 14.898], [5.131, 6.697, 5.269], [7.963, 9.609, 12.508], [0.618, 5.073, 9.109], [5.056, 1.362, 11.954], [8.843, 1.992, 5.934], [10.344, 5.91, 5.652], [7.461, 5.685, 8.467], [9.013, 8.357, 5.914], [1.593, 8.544, 7.638], [6.491, 7.692, 10.711], [6.5, 4.325, 5.314], [5.586, 8.732, 9.81], [9.458, 9.554, 13.204], [5.953, 2.95, 5.916], [1.503, 8.137, 9.239], [0.522, 7.769, 18.91], [3.918, 0.04, 8.501], [9.845, 4.926, 10.113], [9.549, 4.179, 11.533], [4.25, 8.923, 8.885], [9.634, 3.344, 5.444], [9.035, 6.769, 6.116], [1.346, 0.962, 8.307], [1.974, 4.266, 11.424], [5.4, 3.899, 12.831], [6.416, 5.857, 5.735], [0.626, 8.881, 10.377], [2.049, 9.017, 6.156], [7.15, 1.609, 9.485], [10.226, 0.905, 8.337], [7.137, 6.526, 9.782], [4.352, 7.884, 7.608], [3.193, 3.701, 6.264], [1.036, 6.607, 9.06], [0.711, 6.99, 17.454], [0.735, 9.336, 5.298], [3.033, 8.344, 9.784], [3.096, 3.129, 11.868], [9.304, 1.963, 7.503], [8.338, 1.494, 10.58], [8.743, 6.346, 7.689], [9.842, 10.011, 7.611], [8.834, 5.133, 12.6], [4.4, 3.028, 5.351], [7.76, 8.489, 11.359], [3.531, 5.275, 6.745], [5.282, 3.324, 10.169], [5.646, 2.89, 21.218], [7.236, 1.981, 5.599], [2.794, 10.474, 6.263], [9.833, 9.723, 6.01], [7.792, 6.409, 5.161], [6.616, 8.946, 15.237], [8.565, 2.927, 11.283], [3.943, 6.858, 6.371], [9.718, 1.007, 9.871], [7.516, 4.09, 8.784], [2.253, 5.709, 12.037], [2.828, 7.73, 5.558], [3.059, 2.506, 7.386], [2.815, 0.906, 7.616], [7.895, 0.532, 11.77], [2.079, 7.795, 17.029], [2.73, 0.069, 17.351], [0.38, 3.526, 19.579], [9.038, 4.606, 16.693], [0.406, 5.616, 24.409], [5.976, 7.691, 16.232], [9.058, 3.986, 18.634], [0.283, 1.792, 20.606], [2.157, 8.28, 23.304], [7.405, 5.616, 24.409], [8.747, 0.608, 19.813], [10.215, 9.879, 16.996], [7.406, 6.868, 22.825], [5.86, 0.394, 20.891], [9.155, 8.279, 23.307], [6.885, 5.52, 17.863], [7.403, 4.144, 23.021], [5.652, 3.029, 23.311], [0.404, 9.395, 23.021], [9.154, 4.468, 24.836], [7.406, 0.364, 24.415], [7.403, 1.618, 22.833], [2.158, 2.447, 21.16], [0.405, 0.363, 24.415], [5.66, 9.717, 24.836], [2.155, 4.466, 24.838], [2.284, 4.13, 18.883], [3.595, 10.357, 19.947], [7.408, 9.397, 23.018], [5.676, 8.072, 21.18], [7.468, 6.96, 20.532], [0.981, 0.39, 19.328], [5.65, 1.66, 24.787], [7.337, 3.109, 19.152], [2.153, 6.908, 24.776], [0.378, 6.801, 20.709], [5.655, 6.911, 24.779], [3.904, 5.616, 24.407], [5.597, 4.224, 18.744], [3.902, 4.143, 23.019], [9.153, 9.715, 24.839], [9.156, 1.658, 24.787], [2.208, 9.249, 18.932], [9.192, 7.917, 21.235], [7.726, 6.156, 16.186], [2.152, 1.656, 24.79], [0.854, 1.051, 17.186], [5.652, 4.47, 24.833], [4.057, 1.636, 20.775], [9.113, 5.706, 19.893], [5.304, 3.094, 16.913], [2.153, 3.026, 23.314], [0.405, 6.868, 22.824], [3.905, 6.869, 22.824], [2.157, 9.714, 24.834], [1.506, 4.187, 14.503], [9.157, 6.909, 24.781], [7.301, 8.419, 19.137], [9.768, 2.265, 17.686], [0.405, 1.616, 22.832], [2.074, 5.566, 20.418], [3.891, 5.346, 18.238], [9.153, 3.028, 23.313], [5.493, 9.421, 19.581], [3.902, 1.617, 22.832], [5.658, 8.28, 23.305], [2.027, 8.161, 21.009], [3.907, 0.363, 24.414], [3.91, 9.396, 23.02], [9.095, 2.772, 21.252], [7.377, 1.751, 20.729], [0.405, 4.143, 23.022], [5.798, 5.631, 20.296], [9.874, 7.12, 16.525], [0.55, 3.599, 12.0], [9.711, 8.807, 15.206], [6.836, 5.493, 12.856], [0.339, 3.737, 16.109], [3.895, 2.017, 14.777], [7.77, 9.822, 16.034], [5.129, 9.948, 15.355], [3.776, 5.823, 15.178], [3.95, 2.956, 19.257], [0.576, 1.668, 15.268], [1.017, 5.398, 17.642], [2.359, 0.214, 13.052], [4.51, 0.279, 13.562], [4.093, 7.001, 16.915], [5.744, 6.929, 11.92], [0.997, 7.944, 14.016], [4.573, 1.072, 16.785], [4.033, 8.078, 18.862], [7.861, 7.69, 14.786], [3.921, 6.667, 20.643], [8.274, 10.138, 18.028], [1.944, 2.179, 13.812], [2.056, 6.156, 14.026], [1.918, 2.874, 17.35], [6.703, 9.548, 13.578], [6.01, 0.21, 18.12], [0.968, 9.248, 12.359], [4.843, 3.975, 15.06]]}, "structure_after_r2SCAN": {"cell_angstrom": [10.5, 10.5, 30.0], "elements": "O O O Si O Si O Si O O O Si Si O Si O Si O O Si O O O Si Si O O O Si Si O Si O Si O Si O Si O Si O O Si O Si O O O O Si O O O O O O O O O O Si O Si O Si O O O O O Si O O O O O Hf O Hf Hf Hf Hf O O O O Hf O O Hf O O Hf O O Hf O O Hf O O O Hf O O O O Hf O Hf Hf O O O Hf O Hf O Hf O Hf O O Hf O O O O O O O O O O Hf Hf O Hf O Hf O O Hf O O O O In In In O O O O O O O O In In O O In O O In In In In O O O In In", "tags": "000101100101110000010110110111000110101010011011010010101100001101010001111121112211212122222212221121112121221222111212111222212112112122122112111111111111111111111111111111", "positions_angstrom": [[5.747, 2.725, 7.504], [1.735, 3.892, 5.536], [0.318, 4.396, 7.682], [6.394, 2.928, 8.966], [6.294, 5.914, 7.365], [4.834, 2.86, 11.591], [1.875, 4.103, 9.716], [0.259, 4.372, 6.055], [9.318, 0.576, 5.274], [6.829, 4.872, 14.775], [5.131, 6.697, 5.269], [8.051, 9.617, 12.332], [0.693, 5.035, 9.089], [5.157, 1.324, 11.857], [8.843, 1.992, 5.934], [10.344, 5.91, 5.652], [7.461, 5.685, 8.467], [9.013, 8.357, 5.914], [1.593, 8.544, 7.638], [6.516, 7.738, 10.642], [6.5, 4.325, 5.314], [5.592, 8.756, 9.76], [9.55, 9.474, 12.98], [5.953, 2.95, 5.916], [1.538, 8.087, 9.196], [0.526, 7.558, 18.386], [3.918, 0.04, 8.501], [9.923, 4.994, 10.101], [9.617, 4.217, 11.499], [4.247, 8.935, 8.867], [9.634, 3.344, 5.444], [9.035, 6.769, 6.116], [1.346, 0.962, 8.307], [2.035, 4.159, 11.317], [5.465, 3.916, 12.666], [6.416, 5.857, 5.735], [0.559, 8.802, 10.25], [2.049, 9.017, 6.156], [7.187, 1.616, 9.47], [10.226, 0.905, 8.337], [7.115, 6.497, 9.789], [4.352, 7.884, 7.608], [3.193, 3.701, 6.264], [1.239, 6.523, 9.012], [0.799, 6.754, 16.983], [0.735, 9.336, 5.298], [3.035, 8.384, 9.798], [3.144, 3.011, 11.776], [9.304, 1.963, 7.503], [8.381, 1.555, 10.561], [8.743, 6.346, 7.689], [9.842, 10.011, 7.611], [8.945, 5.178, 12.584], [4.4, 3.028, 5.351], [7.824, 8.569, 11.132], [3.531, 5.275, 6.745], [5.261, 3.305, 10.077], [5.601, 2.714, 20.55], [7.236, 1.981, 5.599], [2.794, 10.474, 6.263], [9.833, 9.723, 6.01], [7.792, 6.409, 5.161], [6.682, 8.706, 14.996], [8.597, 3.0, 11.227], [3.943, 6.858, 6.371], [9.757, 1.032, 9.876], [7.516, 4.09, 8.784], [2.4, 5.626, 11.808], [2.828, 7.73, 5.558], [3.059, 2.506, 7.386], [2.815, 0.906, 7.616], [7.971, 0.608, 11.771], [2.139, 7.555, 16.512], [2.769, -0.08, 16.871], [0.376, 3.418, 19.128], [9.125, 4.27, 16.39], [0.376, 5.471, 23.812], [6.132, 7.446, 16.051], [9.013, 3.748, 18.341], [0.169, 1.569, 19.963], [2.127, 8.136, 22.707], [7.375, 5.472, 23.812], [8.826, 0.2, 19.629], [10.388, 9.62, 16.563], [7.376, 6.724, 22.228], [5.791, 0.142, 20.492], [9.125, 8.135, 22.71], [7.184, 5.331, 17.818], [7.373, 4.0, 22.424], [5.622, 2.884, 22.714], [0.374, 9.25, 22.424], [9.124, 4.324, 24.239], [7.376, 0.22, 23.818], [7.373, 1.474, 22.236], [2.15, 2.321, 20.501], [0.375, 0.219, 23.818], [5.63, 9.572, 24.239], [2.125, 4.322, 24.241], [2.298, 3.862, 18.566], [3.643, 10.122, 19.369], [7.378, 9.253, 22.42], [5.69, 7.88, 20.601], [7.477, 6.716, 19.918], [1.057, 0.117, 18.881], [5.62, 1.516, 24.19], [7.315, 2.747, 18.614], [2.123, 6.764, 24.179], [0.343, 6.599, 20.178], [5.625, 6.767, 24.182], [3.874, 5.472, 23.81], [5.626, 3.913, 18.544], [3.872, 3.999, 22.422], [9.123, 9.571, 24.242], [9.126, 1.514, 24.19], [2.212, 9.014, 18.434], [9.168, 7.736, 20.644], [7.836, 5.959, 16.016], [2.122, 1.512, 24.192], [0.916, 0.856, 16.769], [5.622, 4.326, 24.236], [4.006, 1.365, 20.22], [9.191, 5.463, 19.521], [5.431, 3.005, 16.586], [2.123, 2.882, 22.716], [0.375, 6.723, 22.226], [3.875, 6.724, 22.226], [2.127, 9.57, 24.237], [1.835, 4.075, 14.274], [9.127, 6.765, 24.184], [7.351, 8.235, 18.603], [9.768, 1.739, 17.736], [0.375, 1.472, 22.234], [2.063, 5.378, 19.989], [3.955, 5.124, 17.973], [9.123, 2.884, 22.715], [5.549, 9.222, 19.071], [3.872, 1.473, 22.234], [5.628, 8.136, 22.707], [2.037, 8.011, 20.434], [3.877, 0.219, 23.817], [3.88, 9.252, 22.423], [8.999, 2.633, 20.605], [7.337, 1.413, 20.168], [0.375, 3.999, 22.424], [5.779, 5.402, 19.963], [9.932, 6.799, 16.073], [0.597, 3.577, 11.933], [9.768, 8.543, 14.849], [6.963, 5.658, 12.854], [0.462, 3.685, 15.702], [4.031, 1.806, 14.559], [7.905, 9.511, 15.757], [5.2, 9.641, 15.157], [4.017, 5.746, 14.794], [3.962, 2.588, 18.635], [0.538, 1.621, 14.9], [1.152, 5.196, 17.219], [2.499, 0.046, 12.854], [4.662, 0.073, 13.364], [4.188, 6.757, 16.58], [5.806, 7.051, 11.917], [1.057, 7.775, 13.718], [4.64, 0.989, 16.546], [4.076, 7.89, 18.358], [7.836, 7.419, 14.394], [3.911, 6.466, 20.095], [8.485, 10.025, 17.673], [2.111, 2.011, 13.596], [2.248, 6.09, 13.779], [1.861, 2.678, 16.985], [6.795, 9.476, 13.388], [6.202, 0.189, 17.817], [1.072, 9.17, 12.166], [4.948, 3.82, 14.762]]}, "run_times": ["melt and quench of 2 cells with the learned potential PET-MAD, 64 runs (174 atoms): 3,226 to 5,689 s each on 4 vCPUs (AMD EPYC, Intel Xeon).", "r²SCAN relaxation, 127 runs (174 atoms): 132 to 1,174 s each on 16 vCPUs (AMD EPYC, Intel Xeon).", "HSE06 single point, 4 runs (174 atoms): 539 to 1,012 s each on 16 vCPUs (AMD EPYC, Intel Xeon)."]}